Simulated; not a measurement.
{"formula": "Ba3Sn2Sb4", "space_group": "C2/c", "property": "electric field gradients and quadrupole couplings", "method": {"name": "r²SCAN+rVV10", "program": "dft", "known_error": "In our tests on 74 crystals, 83 quadrupole couplings of various elements lay typically 10% from the measured ones, and within 25% four times in five, though small ones can be far off."}, "notes": ["The gradients are for atoms at rest. Vzz is the tensor's principal value of largest size. A coupling is the size of eQVzz/h, for the isotope's tabulated quadrupole moment Q (Stone, IAEA, INDC(NDS)-0833, 2021). A site's number counts its element's sites in the structure's order.", "Spin–orbit coupling is left out, which can move the gradients at and beside Sn and Sb. In our tests it moved some heavy elements' by next to nothing, and Bi's in Bi₂Se₃ by over half."], "caution": "The crystal's structure or ground state is in some doubt; see the notes after the results.", "values": {"sites": {"Ba1": {"Vzz_1e21_V_per_m2": -5.95, "asymmetry": 0.26, "isotope": "137Ba", "quadrupole_coupling_size_MHz": 34.0, "highest_NQR_line_MHz": 17.2}, "Ba2": {"Vzz_1e21_V_per_m2": 5.89, "asymmetry": 0.19, "isotope": "137Ba", "quadrupole_coupling_size_MHz": 33.6, "highest_NQR_line_MHz": 16.9}, "Ba3": {"Vzz_1e21_V_per_m2": -3.67, "asymmetry": 0.7, "isotope": "137Ba", "quadrupole_coupling_size_MHz": 20.9, "highest_NQR_line_MHz": 11.3}, "Sn": {"Vzz_1e21_V_per_m2": -7.99, "asymmetry": 0.5}, "Sb1": {"Vzz_1e21_V_per_m2": 34.1, "asymmetry": 0.03, "Vzz_axis": "towards a neighbouring Sn", "isotope": "121Sb", "quadrupole_coupling_size_MHz": 448, "highest_NQR_line_MHz": 134}, "Sb2": {"Vzz_1e21_V_per_m2": -31.4, "asymmetry": 0.17, "Vzz_axis": "at 89° to its shortest bond (to Sn)", "isotope": "121Sb", "quadrupole_coupling_size_MHz": 412, "highest_NQR_line_MHz": 123}}}, "structure": {"cell": {"a": 10.497, "b": 19.162, "c": 8.295, "beta": 122.04}, "sites": [["Ba", "4e", 0, 0.0656, 0.25], ["Ba", "4e", 0, 0.3169, 0.25], ["Ba", "4e", 0, 0.5626, 0.25], ["Sn", "8f", 0.1581, 0.1754, 0.8454], ["Sb", "8f", 0.2458, 0.4428, 0.2522], ["Sb", "8f", 0.2459, 0.3053, 0.7615]], "relaxed_in": "r²SCAN+rVV10", "starting_structure": "a guess, made by putting other elements into another crystal's structure, and relaxing or resizing it with learned potentials"}, "ground_state": {"method": "r²SCAN+rVV10", "program": "dft", "energy_above_hull_meV_per_atom": 5, "magnetic_order": "none"}, "notes_on_the_results": {"notes": ["By Löwdin's projections, Sb1's p orbital along the axis of Vzz holds 1.02 electrons, and the two across it 1.42 each on average; Sb2's p orbital along the axis of Vzz holds 1.49 electrons, and the two across it 1.12 each on average. These counts move charge from anions to cations, so they compare only between sites with like neighbours, and to about 0.03 electron. In our tests such counts followed large changes of a gradient, but not always those of about 10%.", "The remaining notes are on the crystal's structure and ground state.", "Learned potentials relaxed some other structures of this formula and put them higher, and DFT didn't calculate them, so one may still be lower.", "In r²SCAN+rVV10, a gap as narrow as this crystal's is often half the real one, or less."]}, "run_times": {"this_property": ["r²SCAN+rVV10 single point with electric field gradients (18 atoms, 60 k-points): 20 s on 16 vCPUs (AMD EPYC).", "r²SCAN+rVV10 single point (18 atoms, 60 k-points): 24 s on 16 vCPUs (AMD EPYC).", "Together these used 12 vCPU-minutes."]}}